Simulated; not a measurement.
{"formula": "MnCr2S4", "space_group": "Fd-3m", "property": "sound speeds, the Debye temperature, and rough estimates of the thermal conductivity", "method": {"name": "Christoffel's equation for sound, starting from the crystal as relaxed in MS2", "program": "VASP 6.6.1", "run_in": "MS2", "by_quantity": ["Debye temperature, longitudinal speed of sound, transverse speed of sound: MS2, from the elastic constants"], "in_general": "The elastic constants, from strained cells in the ground state's own method, give the speeds and the Debye temperature. Cahill's model gives the conductivity of a glass, and Slack's formula a rough one for the crystal, with no scattering calculated and the anharmonicity guessed from Poisson's ratio. In our test on 51 measured crystals, with r²SCAN's elastic constants, Slack's was typically off by a factor of 2.6, either way. The ground state's own program gives the stresses. Our own scripts fit the elastic constants to them, and apply the published formulas."}, "values": {"longitudinal_sound_speed_of_a_polycrystal_in_km/s": 6.08, "shear_sound_speed_of_a_polycrystal_in_km/s": 3.15, "Debye_mean_of_the_sound_speeds_in_km/s": 3.5, "highest_sound_speed_in_any_direction_in_km/s": 6.35, "lowest_sound_speed_in_any_direction_in_km/s": 2.66, "acoustic_impedance_of_a_polycrystal_in_MRayl": 22.7, "Debye_temperature_from_the_elastic_constants_in_K": 396, "least_lattice_thermal_conductivity_at_300_K_by_Cahill's_model_in_W/(m_K)": 0.87, "lattice_thermal_conductivity_at_300_K_by_Slack's_formula_in_W/(m_K)": 3.3}, "structure": {"origin_choice": 2, "cell": {"a": 10.078}, "sites": [["Mn", "8a", 0.125, 0.125, 0.125], ["Cr", "16d", 0.5, 0.5, 0.5], ["S", "32e", 0.2613, 0.2613, 0.2613]], "relaxed_in": "MS2", "starting_structure": "a measured one from the Crystallography Open Database"}, "notes_on_the_results": {"notes": ["Sound, from the elastic constants by VASP's MS2: in a polycrystal 6.08 km/s lengthwise and 3.15 in shear, from a bulk modulus of 88.4 GPa, a shear modulus of 36.9 GPa and a density of 3.73 g/cm³. Its acoustic impedance is 22.7 MRayl.", "The three waves' speeds in km/s are 5.76, 3.53 and 3.53 along a. Over all directions they range from 2.66 to 6.35.", "Debye temperature: 396 K, from a mean speed of 3.50 km/s, which is over the single crystal's directions and weights the slowest waves most.", "Cahill's model gives 0.87 W/(m K) at 300 K for the conductivity that its lattice would have as a glass, which is roughly the least that it could have.", "Slack's formula gives 3.3 W/(m K) at 300 K, for 14 atoms in the primitive cell and a Grüneisen parameter of 1.88, which is only guessed from Poisson's ratio, 0.32. No scattering of phonons was calculated."]}, "run_times": {"this_calculation": ["The learned potential PET-OMat, finite-difference Hessian to precondition DFT's relaxation, 3 runs (14 atoms): 8 to 11 s each on 4 vCPUs (AMD EPYC), summing to 28 s.", "VASP, MS2 relaxation in a fixed cell for the elastic constants, 2 runs (14 atoms, 6×6×6 k-mesh, spin-polarised, 3 steps): 28 to 31 min each on 32 vCPUs (AMD EPYC).", "VASP, MS2 relaxation in a fixed cell for the elastic constants (14 atoms, 6×6×6 k-mesh, spin-polarised, 1 step): 12 min on 16 vCPUs (AMD EPYC).", "Together these used 35 vCPU-hours."]}}